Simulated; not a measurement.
{"material": "amorphous Zr₅₁Ti₂₈La₂₁ oxide", "family": "optical oxide films and glasses", "design": {"base": "Zr", "second": "Ti", "second_percent": 28, "third": "La", "third_percent": 21, "fourth": null, "fourth_percent": 0}, "nominal_atomic_percent": {"La": 7.25, "O": 65.46, "Ti": 9.67, "Zr": 17.62}, "method": "One cell of this glass, which learned potentials quenched from the melt and DFT then relaxed. One cell's values scatter about the glass's. Springs kept the hot anions from pairing. So fast a quench leaves more disorder than a real glass has, and the composition may really crystallise or unmix. VASP then calculated the cells in r²SCAN+rVV10 at one k-point, without spin. A cell counts as relaxed if no force is over 0.15 eV/Å. A learned potential proposes how the ions follow a strain or a field, and directions in which it slides are pinned. That can leave one cell's modulus a fifth too high. The moduli are Voigt's averages, an upper bound. Neighbours are counted within 1.32 times the cation's usual distance to its three nearest anions, and their means are over the cations. The mean bond length averages each kind of bond's median. The formation energy is from the elements' crystals and molecules, whose runs had their own cutoff and k-meshes, with no correction. The electrons' responses are plain r²SCAN's. The spectrum is of independent electrons on a finer mesh, with the empty bands raised by HSE06's shift. Tauc's line is fitted where α is 30,000 to 200,000 per cm, and no gap is given where it ends well below the cells' lowest transitions. The index is at 633 nm, from ε∞ in a finite field, with that spectrum's dispersion.", "check_against_measurements": {"summary": "Against measurements on dense films and bulk glasses of oxides and oxynitrides, this method's mean error, and its root-mean-square error in a change, were: density 1% low and 5% (45 cases); Young's modulus 18% low and 21% (29 cases); index 1% high and 3% (34 cases); dielectric constant κ 3% low and 37% (76 cases); Tauc gap 13% low and 23% (31 cases, and 1 with no value). Over amorphous materials of all sorts, they were 1% high and 2% for 50 bond lengths, and 1% high and 13% for 53 coordination numbers. No formation energy or thermal conductivity was compared.", "properties": {"density": {"bar": "met", "least_change_taken_as_resolved": "12%"}, "Young's modulus": {"bar": "missed, with an error in a change of 21% (23% among films), against a bar of 11% and 64% for predicting no change", "least_change_taken_as_resolved": "26%"}, "refractive index": {"bar": "missed, with an error in a change of 4.1% among films, against a bar of 3.5% and 19% for predicting no change", "least_change_taken_as_resolved": "7%"}, "dielectric constant κ": {"bar": "missed, with an error in a change of 37% (45% among films), against a bar of 15% and 90% for predicting no change", "least_change_taken_as_resolved": "57%"}, "Tauc gap": {"bar": "missed, with an error in a change of 23%, against a bar of 9% and 39% for predicting no change", "least_change_taken_as_resolved": "26%"}, "mean bond length": {"bar": "missed, with an error in a change of 2.7% among films, against a bar of 2% and 22% for predicting no change", "least_change_taken_as_resolved": "4%"}, "mean coordination number": {"bar": "missed, with an error in a change of 13% (15% among films), against a bar of 10% and 69% for predicting no change", "least_change_taken_as_resolved": "17%"}}}, "known_limit": "In the comparison with measurements, five of nine films with much La or Zr had a calculated κ of 1.6 to 1.8 times the measured one, though two of LaLuO₃ had a third too little. So a rise in κ that comes from adding either may not be real.", "atoms_in_the_cell": {"La": 8, "O": 68, "Ti": 10, "Zr": 18}, "density_g_per_cm3": 5.49, "youngs_modulus_gpa": 145.303, "mean_coordination": 6.611, "mean_bond_length_angstrom": 2.194, "formation_energy_ev_per_atom": -3.634, "static_dielectric_constant": 27.475, "refractive_index": 2.239, "tauc_gap_ev": 4.446, "bulk_modulus_gpa": 143.646, "shear_modulus_gpa": 54.567, "electronic_dielectric_constant": 4.818, "hse06_gap_between_levels_at_gamma_ev": 4.303, "failures": [], "structure_from_the_learned_potential": {"cubic_cell_side_angstrom": 10.94, "positions_angstrom": {"La": [[4.816, 3.25, 6.78], [6.17, 7.055, 1.14], [0.943, 3.236, 1.322], [3.371, 1.571, 3.784], [3.476, 9.02, 9.193], [9.632, 6.174, 2.839], [1.728, 7.348, 1.021], [9.388, 10.597, 6.107]], "O": [[4.084, 10.566, 4.672], [3.38, 6.723, 7.993], [2.489, 9.696, 2.018], [9.562, 9.261, 9.803], [6.95, 2.104, 1.415], [5.757, 1.149, 6.867], [7.718, 6.452, 9.389], [5.399, 9.192, 2.415], [10.467, 4.161, 4.135], [3.438, 10.177, 7.16], [2.397, 5.675, 10.179], [5.477, 5.385, 7.899], [1.349, 7.995, 9.729], [3.637, 7.01, 2.469], [10.465, 2.374, 10.493], [1.596, 8.851, 4.178], [2.456, 2.137, 10.793], [1.384, 5.412, 6.597], [1.132, 4.065, 8.822], [5.503, 8.61, 7.783], [8.017, 3.456, 3.633], [2.907, 1.959, 7.265], [7.143, 3.944, 5.974], [8.155, 8.817, 5.077], [4.457, 1.318, 1.593], [9.585, 2.104, 1.959], [7.883, 8.139, 2.598], [5.481, 4.701, 0.168], [10.463, 10.649, 0.924], [10.72, 8.422, 2.126], [4.18, 10.181, 0.139], [8.812, 1.747, 5.256], [9.691, 10.809, 3.674], [7.621, 10.576, 2.006], [8.884, 4.005, 9.364], [0.862, 1.487, 8.53], [5.707, 0.734, 9.748], [1.134, 7.839, 7.26], [9.282, 1.32, 8.07], [10.268, 7.056, 5.007], [9.325, 4.525, 6.918], [7.142, 6.822, 6.89], [3.873, 3.622, 8.914], [0.111, 2.876, 6.234], [8.839, 7.166, 0.653], [0.145, 5.538, 0.94], [3.407, 7.234, 5.147], [5.366, 2.992, 3.803], [7.03, 9.139, 10.646], [3.272, 3.897, 2.19], [8.274, 0.942, 10.407], [9.235, 8.168, 7.435], [1.174, 0.359, 5.055], [5.017, 5.284, 5.245], [10.64, 6.356, 8.921], [6.68, 3.114, 8.41], [2.74, 3.595, 4.888], [1.685, 10.625, 10.316], [7.437, 10.239, 7.563], [5.586, 8.493, 4.952], [5.687, 5.227, 2.707], [0.21, 10.156, 7.893], [8.601, 4.409, 0.954], [1.607, 1.109, 2.247], [6.87, 0.03, 4.495], [4.615, 7.338, 10.466], [1.557, 5.711, 3.892], [7.872, 5.998, 4.452]], "Ti": [[2.76, 0.257, 0.708], [1.549, 6.101, 8.54], [9.105, 3.512, 5.293], [2.356, 2.667, 9.037], [1.06, 4.17, 5.309], [8.691, 2.594, 0.487], [6.625, 4.51, 4.263], [8.557, 7.252, 5.733], [10.804, 8.378, 8.536], [6.873, 9.324, 3.594]], "Zr": [[5.415, 10.263, 6.283], [7.543, 4.881, 7.96], [1.306, 7.244, 5.358], [8.991, 9.208, 1.023], [4.981, 6.928, 6.56], [5.259, 3.359, 1.665], [10.532, 0.329, 9.876], [8.174, 1.292, 3.272], [3.727, 8.79, 3.662], [7.183, 1.199, 8.54], [7.482, 8.435, 8.685], [6.025, 0.091, 0.617], [0.563, 10.292, 2.949], [4.35, 5.498, 9.634], [10.349, 3.081, 8.214], [9.461, 5.663, 10.501], [1.774, 0.358, 6.91], [3.614, 5.321, 3.671]]}}, "structure_relaxed_by_dft": {"cubic_cell_side_angstrom": 10.932, "positions_angstrom": {"La": [[4.822, 3.247, 6.744], [6.139, 7.053, 1.143], [0.965, 3.268, 1.295], [3.32, 1.578, 3.779], [3.455, 9.01, 9.168], [9.66, 6.196, 2.835], [1.741, 7.356, 1.01], [9.331, 10.568, 6.12]], "O": [[4.105, 10.582, 4.651], [3.355, 6.704, 7.97], [2.517, 9.731, 2.049], [9.547, 9.244, 9.795], [6.956, 2.075, 1.449], [5.749, 1.142, 6.9], [7.701, 6.444, 9.398], [5.4, 9.202, 2.398], [10.458, 4.161, 4.118], [3.422, 10.177, 7.133], [2.391, 5.665, 10.174], [5.465, 5.386, 7.877], [1.35, 7.982, 9.708], [3.65, 7.015, 2.454], [10.472, 2.381, 10.496], [1.592, 8.851, 4.176], [2.489, 2.133, 10.762], [1.355, 5.412, 6.587], [1.142, 4.052, 8.803], [5.486, 8.604, 7.769], [8.009, 3.441, 3.622], [2.9, 1.949, 7.231], [7.142, 3.933, 5.963], [8.117, 8.782, 5.099], [4.445, 1.303, 1.616], [9.597, 2.052, 2.0], [7.878, 8.117, 2.627], [5.451, 4.681, 0.168], [10.447, 10.627, 0.941], [10.728, 8.406, 2.115], [4.156, 10.184, 0.103], [8.835, 1.755, 5.259], [9.671, 10.754, 3.708], [7.617, 10.55, 2.051], [8.901, 4.034, 9.318], [0.857, 1.486, 8.514], [5.74, 0.829, 9.845], [1.118, 7.84, 7.248], [9.266, 1.328, 8.072], [10.267, 7.093, 4.999], [9.33, 4.565, 6.88], [7.134, 6.825, 6.894], [3.864, 3.626, 8.874], [0.122, 2.888, 6.221], [8.804, 7.145, 0.676], [0.158, 5.554, 0.928], [3.401, 7.215, 5.127], [5.367, 2.976, 3.804], [7.024, 9.139, 10.662], [3.262, 3.886, 2.191], [8.33, 0.921, 10.418], [9.225, 8.148, 7.438], [1.207, 0.399, 4.99], [5.027, 5.286, 5.22], [10.633, 6.353, 8.926], [6.675, 3.123, 8.407], [2.763, 3.622, 4.901], [1.658, 10.618, 10.321], [7.422, 10.231, 7.592], [5.562, 8.482, 4.935], [5.689, 5.205, 2.694], [0.194, 10.155, 7.868], [8.645, 4.365, 0.96], [1.584, 1.131, 2.21], [6.889, 0.013, 4.548], [4.613, 7.338, 10.434], [1.543, 5.713, 3.87], [7.894, 5.968, 4.454]], "Ti": [[2.751, 0.279, 0.695], [1.536, 6.091, 8.525], [9.098, 3.527, 5.278], [2.366, 2.648, 9.0], [1.06, 4.177, 5.289], [8.71, 2.547, 0.537], [6.618, 4.494, 4.245], [8.558, 7.22, 5.739], [10.795, 8.38, 8.526], [6.876, 9.304, 3.601]], "Zr": [[5.415, 10.256, 6.271], [7.536, 4.877, 7.937], [1.313, 7.241, 5.35], [8.98, 9.193, 1.03], [4.972, 6.927, 6.542], [5.254, 3.327, 1.66], [10.503, 0.336, 9.872], [8.161, 1.286, 3.305], [3.713, 8.809, 3.646], [7.167, 1.204, 8.562], [7.469, 8.419, 8.687], [5.999, 0.045, 0.678], [0.552, 10.309, 2.949], [4.344, 5.486, 9.617], [10.347, 3.082, 8.19], [9.44, 5.656, 10.493], [1.755, 0.356, 6.874], [3.614, 5.327, 3.664]]}}, "run_times": ["melt and quench on the learned potential PET-MAD-S 1.6 (with VASP's single points, to correct its pressure), 6 runs (98 to 104 atoms): 9,499 to 21,138 s each on 4 vCPUs (AMD EPYC).", "r²SCAN+rVV10 relaxation in VASP, 6 runs (98 to 104 atoms): 592 to 2,734 s each on 16 vCPUs (AMD EPYC, Intel Xeon).", "r²SCAN response to a field in VASP, 4 runs (98 to 104 atoms): 2,770 to 6,622 s each on 16 vCPUs (AMD EPYC).", "r²SCAN+rVV10 force constants in VASP, 4 runs (98 to 104 atoms): 723 to 1,391 s each on 16 vCPUs (AMD EPYC, Intel Xeon).", "r²SCAN+rVV10 elastic constants in VASP, 6 runs (98 to 104 atoms): 1,181 to 2,900 s each on 16 vCPUs (AMD EPYC).", "HSE06 levels in VASP, 4 runs (98 to 104 atoms): 234 to 763 s each on 16 vCPUs (AMD EPYC, Intel Xeon).", "r²SCAN optical spectrum in VASP, 4 runs (98 to 104 atoms): 1,167 to 1,685 s each on 16 vCPUs (AMD EPYC)."]}